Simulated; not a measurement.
{"formula": "NbAs", "space_group": "I4_1md", "property": "phonon-limited electrical resistivity", "method": {"name": "An attempt at harmonic phonons and their coupling to the electrons by linear response in r²SCAN, without spin–orbit coupling, and then at the Boltzmann equation, whose result our own script scales to the converged plasma energy", "program": "our DFT code", "known_error": "In our tests it gave 0.35 to 1.6 times the measured resistivities of 37 compounds, and typically 0.85 times. Those runs had passed the checks that this one failed."}, "notes": ["Our DFT code relaxed the crystal again in r²SCAN, where its volume is the same. Linear response gave its harmonic phonons and their coupling to the electrons, on a mesh that stands for a supercell 12 Å wide. The electrons' smearing of 0.4 eV, with which the phonons were calculated, can hide a weak charge-density wave."], "caution": "Some of these results are doubtful; see the notes after them.", "structure": {"cell": {"a": 3.458, "c": 11.763}, "sites": [["Nb", "4a", 0, 0, 0], ["As", "4a", 0, 0, 0.4178]], "relaxed_in": "r²SCAN", "starting_structure": "a measured one from the Crystallography Open Database"}, "values": {"resistivity_300K_microohm_cm": null}, "ground_state": {"method": "r²SCAN", "program": "our DFT code", "energy_above_hull_meV_per_atom": 0, "magnetic_order": "none"}, "notes_on_the_results": {"notes": ["No value is given. It is a semimetal or a poor metal, with a plasma energy of 1.0 eV in r²SCAN, whose few carriers depend too much on the functional and the mesh.", "Its Fermi surface has features that are too fine for the mesh. The run's numbers follow all the same. They may be far off.", "By the Boltzmann equation, phonons give a perfect crystal 25.1 μΩ cm at 300 K, as the inverse of its mean conductivity. It is 18.1 in the plane of a and b, and 110 along c.", "Carriers, in r²SCAN: a plasma energy of 0.97 eV, 0.03 states per eV per atom at the Fermi level, and a root mean square speed of 0.47 × 10⁶ m/s. The plasma energy is a root mean square over directions.", "Scattering: λ = 0.02, and λ_tr = 0.02 with each collision counted by how much it turns the current. Half of λ_tr comes from phonons under 28.8 meV. The lifetime, by Drude's formula, is 208 fs.", "In μΩ cm, the resistivity is 1207 λ_tr over the square of the plasma energy in eV, times 0.92 for how fully 300 K excites the phonons, and times 0.89 for the rest: the current favours the states that scatter least, and the bands change within kT of the Fermi level. With only the temperature and the phonons' excitation changed, as in Ziman's formula, it rises by 0.391% per K at 300 K, and falls to 2.5 μΩ cm at 77 K, where that formula errs high.", "The mean free path, weighted by the current, is 76.4 nm. A square wire 8 nm wide along a, the best of three directions at right angles, would have 86.2 μΩ cm, if its walls scatter every electron diffusely.", "By Drude's formula, the resistivity is scaled from the plasma energy on the Fermi surface's mesh to the converged one. The mean free path isn't scaled, and its change with the mesh isn't given. With an eighth of the points on the mesh for the Fermi surface, the resistivity comes out 97% higher, and changes by up to 97% along single directions, and the wire's differs by 8%. That is usually mostly the coarser mesh's own error, and no error bar. The density of states on the mesh for the Fermi surface is 29% above the converged one, so λ is probably about as much too high. The phonons' own mesh wasn't refined. The phonons were calculated directly at none of the wavevectors that would double the primitive cell, so an instability there could be missed.", "The remaining notes are on the crystal's structure and ground state.", "Only estimates put some other structures of this formula higher, so one may still be lower. They rest partly on a stored DFT result in ABINIT's r²SCAN, shifted by a fit to the scale of our DFT code's r²SCAN, and partly on a structure that a learned potential relaxed, and DFT didn't.", "The ground state's bands, in r²SCAN, touch or overlap only slightly, and that functional can close a real gap."]}, "run_times": {"this_property": ["Our DFT code, r²SCAN single point (4 atoms, 147 k-points): 2 s on 4 vCPUs (AMD EPYC).", "Our DFT code, r²SCAN relaxation, 2 runs (4 atoms, 4 steps): 18 s (512 k-points) and 28 s (243 k-points) on 4 vCPUs (AMD EPYC).", "Our DFT code, r²SCAN relaxation (4 atoms, 3,087 k-points, 4 steps): 14 s on 16 vCPUs (AMD EPYC).", "Our DFT code, r²SCAN DFPT electron–phonon coupling with its ground state, Boltzmann resistivity and Eliashberg equations (4 atoms, 675 k-points, 25-point q-mesh, 12,800-point fine k- and q-mesh): 51 min on 16 vCPUs (AMD EPYC).", "Together these used 14 vCPU-hours."]}}